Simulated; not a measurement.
{"formula": "La2Au3SnGe4", "space_group": "P-4m2", "property": "Mössbauer parameters", "of": {"nucleus": "119Sn"}, "method": {"name": "r²SCAN", "program": "dft", "known_error": "In our tests its isomer shifts missed 27 measured ones by 0.12 mm/s on average, and its splittings were typically a quarter off, and too large for tin(II)."}, "notes": ["The parameters are for atoms at rest. Velocities are for the γ ray of 23.87 keV. The splitting has the sign of eQVzz, for the excited level's tabulated quadrupole moment Q of −132 mb (Stone, IAEA, INDC(NDS)-0833, 2021).", "The isomer shift is against CaSnO₃ or SnO₂, from the density at the nucleus by a straight line that is fitted to the measured shifts of 27 sites. How well it ranks similar crystals hasn't been tested.", "Spin–orbit coupling is left out, which can move the gradients at and beside Au and Sn. In our tests it moved some heavy elements' by next to nothing, and Bi's in Bi₂Se₃ by over half."], "structure": {"cell": {"a": 4.655, "c": 10.211}, "sites": [["La", "2g", 0, 0.5, 0.2629], ["Au", "1a", 0, 0, 0], ["Au", "2g", 0, 0.5, 0.6169], ["Sn", "1b", 0.5, 0.5, 0], ["Ge", "1c", 0.5, 0.5, 0.5], ["Ge", "1d", 0, 0, 0.5], ["Ge", "2g", 0, 0.5, 0.8608]], "relaxed_in": "r²SCAN", "starting_structure": "a calculated one from the Alexandria database"}, "values": {"sites": {"Sn": {"isomer_shift_mm_per_s": 2.34, "quadrupole_splitting_mm_per_s": 1.44, "Vzz_1e21_V_per_m2": -17.4, "asymmetry": 0, "Vzz_axis": "along c"}}}, "ground_state": {"method": "r²SCAN", "program": "dft", "energy_above_hull_meV_per_atom": 100, "magnetic_order": "none"}, "notes_on_the_results": {"notes": ["By Löwdin's projections, Sn's valence shell holds 1.40 s and 2.54 p electrons, of which the p orbital along the axis of Vzz holds 0.94 electrons, and the two across it 0.80 each on average. These counts move charge from anions to cations, so they compare only between sites with like neighbours, and to about 0.03 electron. In our tests an imbalance of under 0.2 electron followed the gradient poorly. In a few test crystals an s electron was worth about +3.6 mm/s of shift, and a p electron −0.4."]}, "run_times": {"this_property": ["r²SCAN single point with electric field gradients, 2 runs (10 atoms): 22 s (968 k-points) and 34 s (1,800 k-points) on 16 vCPUs (AMD EPYC).", "r²SCAN single point (10 atoms, 384 k-points): 54 s on 4 vCPUs (AMD EPYC).", "Together these used 19 vCPU-minutes."]}}